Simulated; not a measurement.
{"formula": "Hf3Zr6N", "space_group": "Cmc2_1", "property": "plasma frequency and Fermi velocity", "method": {"name": "r²SCAN", "program": "The DFT code and BoltzTraP2 26.3.1", "known_error": "In our tests on 28 metals, its plasma frequencies missed the measured ones by 13% in the median and were mostly too high, most of all in the magnets Fe and FeSn, at 1.7 and 2.6 times the measured."}, "notes": ["BoltzTraP2 interpolated the bands from 1526 irreducible k-points. The sums over the Fermi surface are at 300 K, without spin–orbit coupling. The plasma frequency is Drude's, unscreened. All electrons are taken to have one mean free path λ, which isn't calculated. Correlations that make electrons heavier are left out."], "structure": {"cell": {"a": 9.722, "b": 16.939, "c": 5.143}, "sites": [["Hf", "4a", 0, 0.1112, 0], ["Hf", "8b", 0.1642, 0.387, 0.4992], ["Zr", "4a", 0, 0.2237, 0.5016], ["Zr", "4a", 0, 0.4431, 0.0044], ["Zr", "8b", 0.1634, 0.2785, 0.0053], ["Zr", "8b", 0.1655, 0.0546, 0.4982], ["N", "4a", 0, 0.3343, 0.2582]], "relaxed_in": "r²SCAN", "starting_structure": "a calculated one from the Alexandria database"}, "values": {"plasma_frequency_eV": 2.53, "rms_fermi_velocity_1e5_m_per_s": 2.82, "resistivity_times_mean_free_path_1e-16_ohm_m2": 22.9, "lowest_plasma_frequency_eV": 2.13, "highest_plasma_frequency_eV": 3.11, "resistivity_times_mean_free_path_along_best_axis_1e-16_ohm_m2": 15.5, "resistivity_times_mean_free_path_along_worst_axis_1e-16_ohm_m2": 30.9}, "ground_state": {"method": "r²SCAN", "program": "dft", "energy_above_hull_meV_per_atom": 24, "magnetic_order": "none"}, "notes_on_the_results": {"notes": ["The plasma frequency is 3.11 eV along c, 2.23 along a and 2.13 along b, with a root mean square of 2.53. On their own k-mesh, these sums have 0.65 states per eV and atom at the Fermi level.", "The resistivity times λ is 15.5 × 10⁻¹⁶ Ω m² along c, 29.3 along a and 30.9 along b, with a harmonic mean of 22.9."]}, "run_times": {"this_property": ["r²SCAN single point with band energies, 7 runs (20 atoms, 120 k-points): from 43 s (bands at 42 k-points) to 4.2 min (bands at 320 k-points) on 16 vCPUs (AMD EPYC), summing to 17 min.", "BoltzTraP2, band interpolation and Boltzmann transport, 5 runs (20 atoms, 15 bands): from 5 s (42 irreducible k-points) to 17 s (1,526 irreducible k-points) on 4 vCPUs (AMD EPYC), summing to 40 s.", "r²SCAN single point with band energies, 3 runs (20 atoms, 120 k-points): from 2.6 min (bands at 320 k-points) to 3.6 min (bands at 763 k-points) on 16 vCPUs (AMD EPYC), summing to 9.8 min.", "Together these used 7.2 vCPU-hours."]}}